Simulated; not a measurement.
{"formula": "BaYBSe4", "space_group": "P2_1/m", "property": "Bader charges", "method": {"name": "r²SCAN+rVV10, with Bader's analysis of the density", "program": "our DFT code", "known_error": "In our tests on over 100 crystals, our DFT code's and VASP's mean charges of an element differed by 0.01 e in the median, and by about 0.3 e at most, in perchlorates, where our DFT code's match a calculation with all the electrons."}, "notes": ["Sites are numbered by element in the order of the structure's list, and are given only where an element's atoms differ by 0.05 e or more.", "A Bader charge is not an oxidation state: in a salt it's usually smaller, and in an alloy it also counts how the atoms share the space.", "Our own script averages the atoms' charges, and gives any maximum of the density on a bond between two like atoms of a non-metal or metalloid to those atoms.", "The remaining notes are on the crystal's structure and ground state.", "The gap in r²SCAN+rVV10 is typically 20 to 30% too narrow, by our tests."], "structure": {"cell": {"a": 6.417, "b": 6.679, "c": 8.591, "beta": 108.42}, "sites": [["Ba", "2e", 0.2257, 0.25, 0.4299], ["Y", "2e", 0.2665, 0.25, 0.9454], ["B", "2e", 0.7088, 0.25, 0.8159], ["Se", "2e", 0.8938, 0.25, 0.6529], ["Se", "2e", 0.8988, 0.25, 0.061], ["Se", "4f", 0.4964, 0.5043, 0.2262]], "relaxed_in": "r²SCAN+rVV10", "starting_structure": "a calculated one from the Alexandria database"}, "values": {"mean_charges_e": {"Ba": 1.48, "Y": 1.97, "B": 0.83, "Se": -1.07}, "charges_of_unlike_sites_e": {"Se1": -1.11, "Se2": -1.07, "Se3": -1.05}, "mean_basin_volumes_Å3": {"Ba": 27.0, "Y": 15.4, "B": 6.5, "Se": 31.4}}, "ground_state": {"method": "r²SCAN+rVV10", "program": "our DFT code", "energy_above_hull_meV_per_atom": 39, "magnetic_order": "none"}, "run_times": {"this_property": ["Our DFT code, r²SCAN+rVV10 single point with Bader charges (14 atoms, 120 k-points): 15 s on 16 vCPUs (AMD EPYC)."]}}